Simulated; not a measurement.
{"formula": "Cu3MnS4", "space_group": "I-42m", "property": "Bader charges", "method": {"name": "r²SCAN, with Bader's analysis of the density", "program": "our DFT code", "known_error": "In our tests on over 100 crystals, our DFT code's and VASP's mean charges of an element differed by 0.01 e in the median, and by about 0.3 e at most, in perchlorates, where our DFT code's match a calculation with all the electrons."}, "notes": ["A Bader charge is not an oxidation state: in a salt it's usually smaller, and in an alloy it also counts how the atoms share the space.", "Our own script averages the atoms' charges, and gives any maximum of the density on a bond between two like atoms of a non-metal or metalloid to those atoms.", "Electrons between the atoms, as in an electride, count as an atom's unless the density has a maximum there.", "The remaining notes are on the crystal's structure and ground state.", "Without a U, r²SCAN can turn an insulating sulfide or selenide with moments into a metal, as r²SCAN did GaV₄S₈ in our tests, though most such metals had no gap in HSE06 either.", "r²SCAN can give a metal moments that are too large, or that the real one lacks, and can choose the wrong order."], "caution": "The crystal's structure or ground state is in some doubt; see the notes after the results.", "values": {"mean_charges_e": {"Cu": 0.65, "Mn": 1.23, "S": -0.79}, "mean_basin_volumes_Å3": {"Cu": 12.9, "Mn": 11.9, "S": 23.0}}, "structure": {"cell": {"a": 5.235, "c": 10.406}, "sites": [["Cu", "2a", 0, 0, 0], ["Cu", "4d", 0, 0.5, 0.25], ["Mn", "2b", 0, 0, 0.5], ["S", "8i", 0.2496, 0.2496, 0.3748]], "relaxed_in": "r²SCAN", "starting_structure": "a calculated one from the Alexandria database"}, "ground_state": {"method": "r²SCAN", "program": "our DFT code", "energy_above_hull_meV_per_atom": 15, "magnetic_order": "ferrimagnetic"}, "notes_on_the_results": {"notes": ["The remaining notes are on the crystal's structure and ground state.", "Learned potentials relaxed some other structures of this formula and put them higher, and DFT didn't calculate them, so one may still be lower."]}, "run_times": {"this_property": ["Our DFT code, r²SCAN single point with Bader charges (8 atoms, 600 k-points, spin-polarised): 92 s on 4 vCPUs (AMD EPYC)."]}}